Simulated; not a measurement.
{"formula": "C20H4F10O6", "space_group": "P2_1/c", "property": "point defect", "of": {"defect": "Cl on F's site", "site": ["F", "4e", 0.0997, 0.0327, 0.6674]}, "method": {"name": "r²SCAN+rVV10 supercell at one k-point, searched from several starting structures in PBEsol, corrected for its size, and set against HSE06's band edges", "program": "VASP 6.6.1, with our DFT code for the band edges and the permittivity, and pydefect 0.10.1 for the correction"}, "notes": ["An electron that might trap itself beside it wasn't sought. Only the nearest neighbours are listed, so longer bonds may be left out. HSE06 often makes so wide a gap too narrow, by a few tenths of an eV or, in the widest, by over 2 eV, so levels may lie further from one edge or both than is given, and one just inside the true gap may be missed. The edges' error also passes into the formation energies of charged states, and of those with a shallow or localised carrier.", "The remaining notes are on the crystal's structure and ground state.", "In a crystal of molecules, the gap in r²SCAN+rVV10 was typically 35 to 45% narrower than by G₀W₀ in our tests."], "caution": "Some of these results are doubtful; see the notes after them.", "structure": {"cell": {"a": 5.846, "b": 9.977, "c": 16.893, "beta": 108.88}, "sites": [["C", "4e", 0.0089, 0.187, 0.381], ["C", "4e", 0.0348, 0.0758, 0.3355], ["C", "4e", 0.1468, 0.1993, 0.8831], ["C", "4e", 0.2023, 0.0779, 0.2932], ["C", "4e", 0.3144, 0.1983, 0.8411], ["C", "4e", 0.3433, 0.1906, 0.2957], ["C", "4e", 0.3313, 0.6954, 0.4229], ["C", "4e", 0.409, 0.6732, 0.9564], ["C", "4e", 0.4746, 0.1878, 0.1784], ["C", "4e", 0.4674, 0.5618, 0.984], ["H", "4e", 0.1483, 0.6741, 0.4228], ["H", "4e", 0.4552, 0.6175, 0.4574], ["O", "4e", 0.2757, 0.1854, 0.1282], ["O", "4e", 0.3141, 0.6881, 0.3353], ["O", "4e", 0.4704, 0.6908, 0.2369], ["F", "4e", 0.0997, 0.0327, 0.6674], ["F", "4e", 0.1219, 0.0927, 0.9272], ["F", "4e", 0.1469, 0.6847, 0.0768], ["F", "4e", 0.2314, 0.5305, 0.7515], ["F", "4e", 0.4558, 0.0914, 0.8471]], "relaxed_in": "r²SCAN+rVV10", "starting_structure": "a measured one from the Crystallography Open Database"}, "values": {"host_band_gap_eV": 4.66, "stable_charges": [0], "transition_levels": [], "formation_energy_with_fermi_level_at_valence_band_top_eV": {"0": 0.08}, "formation_energy_with_fermi_level_in_mid_gap_eV": 0.08, "growth_for_these_energies": {"favours_the_defect": "most", "chemical_potentials_from_elements_at_0_K_eV": {"Cl": -1.2, "F": -2.54}, "in_equilibrium_with": ["the phases into which the crystal would decompose, in its place", "elemental C", "Cl₂ gas at 1000 K and 1 bar", "solid CF₄ from the Materials Project"]}}, "ground_state": {"method": "r²SCAN+rVV10", "program": "our DFT code", "energy_above_hull_meV_per_atom": 429, "magnetic_order": "none"}, "notes_on_the_results": {"notes": ["Charges from +2 to −2 were calculated, in a supercell of 160 atoms whose images lie 11.6 Å apart. There, at one mean-value k-point, away from Γ, VASP relaxed 16 defect structures with PBEsol, and then, with r²SCAN+rVV10, the best at each charge that the defect held. A relaxation stops, often at its first step in the second functional, once it is predicted to gain under 4 meV more in the first or 8 meV in the second, and that gain is counted. One that runs out of steps may have up to 50 meV left. The size correction (after Kumagai and Oba) uses a static permittivity of 2.4 to 3.2 by axis. Of three sites it is on the one that is lowest at a charge of 0, by 0.01 and 0.09 eV in PBEsol. Its other charges were started only there, and on another site its levels may differ. Of the five sites that F has, only three were calculated.", "Aligned by the mean electrostatic potential, HSE06's valence-band top lies 0.49 eV below r²SCAN+rVV10's, and its conduction-band bottom 0.49 eV above r²SCAN+rVV10's, whose gap is 3.68 eV with the supercell's settings. Unless it is said below, a deep level stays put while those edges move, so its depth changes by that edge's shift.", "The defect is neutral at every Fermi level, with no level in the gap.", "At a charge of 0, it has 1 C at 1.70 Å, where F had 1 C at 1.33 Å, and lies 0.4 Å off the site.", "These energies put the crystal 429 meV per atom above its competing phases of other formulas, so it is taken as level with them, which narrows the chemical potentials' range or fixes them.", "Cl₂, F₂, H₂ and O₂ are taken as no richer than at 1000 K and 1 bar, and all else is at 0 K. No growth is in equilibrium with so unstable a crystal. Its own atoms' chemical potentials are on average 0.43 eV higher than those that are used, and one element's may be many times that, which would shift the formation energies, but not the levels. The supercell's shape and volume were held, and the strain around this Cl reaches its images, so the formation energies may be too high or too low.", "The remaining notes are on the crystal's structure and ground state.", "Its volume ends 5% smaller than in the measured structure from which it began. The calculation leaves out thermal and zero-point expansion."], "on_the_method": {"known_error": "This sort of defect wasn't checked systematically, but donors' levels deeper than 0.1 eV were 0.4 eV from measured ones on average, and anion vacancies' 0.6 eV; formation energies were 0.5 eV off for Schottky and Frenkel pairs, nearly all in halides, and a like calculation of neutral oxygen vacancies was 0.8 eV off."}}, "run_times": {"this_property": ["Our DFT code, r²SCAN single point, 2 runs (80 atoms): 10 s (12 k-points) and 39 s (48 k-points) on 16 vCPUs (Intel Xeon).", "Our DFT code, r²SCAN single point with band energies, 3 runs (80 atoms): from 29 s (12 k-points, bands at 20 k-points) to 36 s (12 k-points, bands at 46 k-points) on 16 vCPUs (Intel Xeon), summing to 94 s.", "Our DFT code, HSE06 single point with band energies (80 atoms, 6 k-points, bands at 1 k-point): 3.0 min on 32 vCPUs (Intel Xeon).", "Our DFT code, r²SCAN DFPT Γ-point phonons, permittivity and Born charges with their ground state (80 atoms, 12 k-points, further k-points of its own for the field's response): 7.8 min on 16 vCPUs (Intel Xeon).", "pydefect, finite-size charge corrections, 11 runs: 2 to 3 s each on 4 vCPUs (AMD EPYC), summing to 23 s.", "Its runs, timed or not, include those on the perfect crystal, and any on an element, but not those behind its hull of competing phases."]}}